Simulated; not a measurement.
{"formula": "HfCuAl2", "space_group": "Cmcm", "property": "Bader charges", "method": {"name": "r²SCAN, with Bader's analysis of the density", "program": "our DFT code", "known_error": "In our tests on over 100 crystals, our DFT code's and VASP's mean charges of an element differed by 0.01 e in the median, and by about 0.3 e at most, in perchlorates, where our DFT code's match a calculation with all the electrons."}, "notes": ["A Bader charge is not an oxidation state: in a salt it's usually smaller, and in an alloy it also counts how the atoms share the space.", "Our own script averages the atoms' charges, and gives any maximum of the density on a bond between two like atoms of a non-metal or metalloid to those atoms.", "Electrons between the atoms, as in an electride, count as an atom's unless the density has a maximum there.", "The values leave out spin–orbit coupling."], "values": {"mean_charges_e": {"Hf": 1.28, "Cu": -2.4, "Al": 0.56}, "mean_basin_volumes_Å3": {"Hf": 15.9, "Cu": 22.2, "Al": 12.7}}, "structure": {"cell": {"a": 3.957, "b": 9.702, "c": 6.615}, "sites": [["Hf", "4c", 0, 0.0689, 0.25], ["Cu", "4c", 0, 0.779, 0.25], ["Al", "8f", 0, 0.3685, 0.0557]], "relaxed_in": "r²SCAN", "starting_structure": "a calculated one from the Alexandria database"}, "ground_state": {"method": "r²SCAN", "program": "our DFT code", "energy_above_hull_meV_per_atom": 71, "magnetic_order": "none"}, "run_times": {"this_property": ["Our DFT code, r²SCAN single point with Bader charges (8 atoms, 750 k-points): 38 s on 4 vCPUs (Intel Xeon)."]}}